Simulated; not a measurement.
{"material": "amorphous SiO₂/largely crystalline HfO₂ with an oxide layer of Ca", "family": "dipole layers between amorphous silica and largely crystalline hafnia", "design": {"dopant": "Ca", "codopant": null, "share": 50}, "added_cations_1e14_per_cm2": {"Ca": 7.26}, "method": "Learned potentials made this structure. NEP89 quenched the two films, and PET-MAD relaxed them, and then, with every mass set to 25 u, melted the middle of the stack at 5000 K, held it at 3200 K for 4.5 ps, cooled it to 1400 K in 9 ps and then to 100 K, and relaxed it. r²SCAN at 500 eV (PAW, Γ point, dipole correction) then relaxed it for up to 12 steps, towards 0.12 eV/Å. Atoms tagged 0 stayed where the potentials put them, and those tagged 2 moved as one body. The undoped stacks' and crystalline oxides' values were calculated beforehand in the DFT code, with the same PAW files. A threshold shift is the vacuum step of a blank, which is the same stack with a layer of HfO₂, less this stack's.", "check_against_measurements": "This method missed its check: for six elements, differences between mean shifts were 0.32 V off, where 0.25 was allowed and predicting no change gives 0.44. That supports a large change's direction, and not its size. The other quantities are unchecked. No measured shift was compared for Ca.", "limits": "There is no silicon channel, gate metal or fixed charge, and the layer was put at the interface by hand. The potentials have no explicit long-range electrostatics. PET-MAD's energies favour large dipoles more than r²SCAN's do, so it probably exaggerates differences between layers. The slab's free faces can set its gap. The melt's height is fixed by an assumed volume for each oxide, which the added thickness mostly repeats.", "note": "This is one small glass. Its step scatters from glass to glass by 0.6 to 1.2 V, depending on the layer, so only the mean of many is a prediction. A state's shares are as the DFT code divides it among the atoms, and another division would give other shares.", "zero_of_the_shifts": "The blank only adds HfO₂ to HfO₂, which should shift nothing, yet its vacuum step lies 0.26 ± 0.05 V from that of the stack with no layer, for an unknown cause. So the zero of these shifts is unsure by about that much, and those from the blank were mostly more negative than the measured ones.", "threshold_shift_of_all_cells_V": {"mean": -0.842, "standard_error": 0.079, "cells": 128, "mean_from_the_stack_with_no_layer": -0.578}, "r2SCAN": {"vacuum_step_hafnia_less_silica_eV": 0.542, "slab_gap_eV": 3.401, "highest_filled_state_shares": {"O": 0.94, "Si": 0.01, "Hf": 0.04, "Ca": 0.01}, "lowest_empty_state_shares": {"O": 0.64, "Si": 0.25, "Hf": 0.0, "Ca": 0.11}, "threshold_shift_V": -2.134, "largest_force_left_eV_per_angstrom": 0.064, "dopants": {"Ca": {"effective_coordination_number": 4.65, "oxygen_bond_angstrom": 2.313, "share_of_its_oxygens_on_Si": 0.71, "share_of_its_oxygens_on_Hf": 0.42}}, "Si_O_Si_bridges": 40, "oxygens_on_one_Si": 17, "O_O_bonds": 0}, "structure_from_the_learned_potentials": {"cell_angstrom": [10.5, 10.5, 29.0], "elements": "O O O Si O O Si O O Si Si Si O O Si Si O Si O Si O Si Si Si O O Si O Si O O O Si Si O O Si O O Si O O Si O O O O O O O O O O Si O Si Si O O Si O O O O O O O O Si O O O O O O O Hf Hf Hf Hf Hf Hf O Hf O Hf O O O O Hf O Hf O O O Hf O O Hf O O O O O O Hf Hf O O O O Hf Hf O O O O O O O O O O Hf O O O O O Hf Hf Hf Hf O Hf O Hf O O O O O Hf Ca O O Ca Ca Ca Ca O O O Ca O O Ca Ca O", "tags": "1001000010000011101111011111001000101000010000101111001100011000011101012112222121111112122211222211221111112121212121112122212122112222121212211111111111111111", "positions_angstrom": [[0.324, 0.849, 11.643], [1.394, 6.51, 7.68], [8.62, 4.161, 5.423], [0.661, 6.432, 11.278], [8.257, 10.079, 8.962], [5.277, 7.773, 5.894], [3.845, 8.242, 6.462], [9.301, 0.424, 6.861], [4.621, 8.306, 10.471], [4.896, 7.31, 9.173], [1.675, 0.043, 9.048], [8.517, 4.153, 8.55], [9.757, 8.275, 7.594], [2.667, 0.768, 8.011], [7.29, 0.617, 9.952], [6.506, 4.602, 14.173], [6.078, 3.077, 14.352], [6.628, 7.547, 6.748], [4.44, 5.95, 9.883], [0.005, 0.85, 14.757], [5.94, 7.293, 16.129], [4.399, 9.901, 10.812], [4.367, 3.67, 6.465], [4.708, 9.554, 13.989], [1.357, 7.59, 12.164], [9.809, 5.746, 12.034], [8.688, 4.581, 11.651], [1.817, 5.321, 11.115], [2.022, 5.938, 6.297], [6.277, 7.185, 8.315], [5.855, 10.428, 10.381], [3.202, 4.806, 6.331], [3.911, 0.792, 7.0], [8.727, 9.536, 7.512], [6.711, 2.111, 9.506], [3.847, 7.892, 8.066], [9.447, 1.488, 12.061], [3.892, 2.138, 6.042], [4.679, 3.568, 8.055], [0.535, 7.675, 8.4], [0.061, 2.708, 6.591], [7.364, 4.996, 15.486], [7.195, 4.681, 6.093], [7.486, 8.92, 6.68], [1.434, 8.998, 8.644], [0.747, 5.16, 5.58], [9.265, 1.283, 13.717], [3.81, 9.864, 6.22], [0.117, 7.034, 9.836], [7.532, 4.86, 12.821], [0.902, 10.094, 14.373], [4.094, 2.428, 10.155], [7.202, 4.192, 7.631], [10.064, 4.243, 6.242], [6.289, 9.245, 14.096], [4.696, 6.831, 15.16], [5.148, 2.332, 8.983], [7.341, 6.294, 6.032], [0.371, 0.977, 8.847], [1.035, 3.213, 16.326], [2.83, 10.315, 10.311], [2.702, 7.331, 5.708], [9.688, 4.899, 7.693], [8.979, 2.593, 8.667], [5.714, 4.137, 5.615], [5.217, 5.668, 14.046], [0.873, 2.21, 14.997], [8.298, 4.746, 10.062], [9.943, 1.676, 7.715], [4.089, 7.972, 14.108], [5.21, 1.019, 7.996], [4.164, 9.917, 12.424], [9.966, 0.828, 23.577], [6.316, 7.097, 19.206], [8.357, 6.81, 17.75], [1.217, 3.222, 21.562], [2.969, 4.639, 22.043], [1.217, 1.976, 23.149], [8.222, 7.221, 23.152], [9.968, 5.567, 18.245], [6.469, 4.64, 22.042], [8.186, 2.974, 19.508], [8.938, 7.98, 15.145], [8.222, 8.182, 19.411], [0.853, 2.028, 17.553], [4.703, 3.097, 19.357], [2.602, 3.676, 16.31], [8.228, 8.47, 21.57], [8.178, 1.614, 17.956], [1.218, 5.749, 21.762], [9.97, 9.885, 22.055], [1.22, 8.471, 21.569], [1.287, 2.939, 19.526], [9.875, 4.381, 19.941], [9.973, 8.517, 23.532], [2.968, 8.519, 23.525], [8.218, 1.974, 23.147], [2.966, 3.271, 23.518], [1.036, 9.641, 17.853], [7.313, 8.866, 15.809], [9.967, 3.27, 23.523], [4.717, 0.501, 21.759], [4.87, 9.557, 17.938], [4.906, 1.84, 17.667], [3.454, 6.366, 16.037], [2.915, 9.496, 19.917], [4.685, 8.366, 19.479], [2.88, 5.474, 17.762], [4.72, 5.753, 21.754], [1.195, 4.44, 18.207], [6.466, 3.27, 23.513], [10.368, 4.372, 16.101], [2.966, 9.887, 22.052], [6.388, 0.454, 18.203], [2.973, 6.076, 23.571], [6.518, 4.438, 19.801], [8.22, 0.497, 21.763], [10.02, 1.818, 19.713], [2.973, 1.902, 19.498], [3.055, 4.416, 19.86], [2.968, 0.831, 23.574], [8.165, 9.459, 17.84], [1.216, 0.499, 21.764], [4.715, 3.227, 21.559], [6.468, 9.888, 22.051], [6.395, 1.89, 19.737], [6.47, 6.077, 23.57], [6.535, 9.597, 19.93], [8.224, 3.221, 21.561], [8.221, 5.75, 21.759], [9.883, 0.452, 18.197], [6.685, 5.556, 17.914], [4.716, 1.976, 23.143], [4.721, 7.223, 23.149], [9.969, 6.075, 23.575], [9.97, 4.636, 22.047], [8.253, 4.272, 17.936], [1.22, 7.222, 23.154], [4.809, 4.675, 17.831], [6.471, 8.519, 23.523], [9.896, 9.602, 19.842], [4.719, 8.475, 21.567], [6.466, 0.83, 23.572], [1.241, 8.235, 19.32], [1.662, 9.826, 12.378], [9.312, 3.125, 11.883], [3.995, 0.097, 14.941], [9.26, 5.811, 14.65], [3.015, 4.26, 9.634], [3.573, 6.657, 12.001], [3.02, 0.358, 17.905], [0.991, 6.896, 17.58], [10.01, 7.076, 19.672], [9.677, 0.424, 16.088], [0.453, 8.562, 15.95], [6.748, 0.296, 16.18], [3.132, 7.109, 19.006], [4.307, 2.26, 15.471], [7.896, 2.135, 15.671], [8.173, 0.824, 11.281]]}, "structure_after_r2SCAN": {"cell_angstrom": [10.5, 10.5, 29.0], "elements": "O O O Si O O Si O O Si Si Si O O Si Si O Si O Si O Si Si Si O O Si O Si O O O Si Si O O Si O O Si O O Si O O O O O O O O O O Si O Si Si O O Si O O O O O O O O Si O O O O O O O Hf Hf Hf Hf Hf Hf O Hf O Hf O O O O Hf O Hf O O O Hf O O Hf O O O O O O Hf Hf O O O O Hf Hf O O O O O O O O O O Hf O O O O O Hf Hf Hf Hf O Hf O Hf O O O O O Hf Ca O O Ca Ca Ca Ca O O O Ca O O Ca Ca O", "tags": "1001000010000011101111011111001000101000010000101111001100011000011101012112222121111112122211222211221111112121212121112122212122112222121212211111111111111111", "positions_angstrom": [[0.421, 0.847, 11.425], [1.394, 6.51, 7.68], [8.62, 4.161, 5.423], [0.681, 6.451, 11.261], [8.257, 10.079, 8.962], [5.277, 7.773, 5.894], [3.845, 8.242, 6.462], [9.301, 0.424, 6.861], [4.639, 8.312, 10.458], [4.896, 7.31, 9.173], [1.675, 0.043, 9.048], [8.517, 4.153, 8.55], [9.757, 8.275, 7.594], [2.667, 0.768, 8.011], [7.307, 0.637, 9.916], [6.43, 4.577, 13.926], [5.998, 3.057, 13.982], [6.628, 7.547, 6.748], [4.436, 5.939, 9.85], [0.098, 0.866, 14.537], [6.02, 7.313, 15.793], [4.431, 9.92, 10.75], [4.367, 3.67, 6.465], [4.745, 9.601, 13.846], [1.4, 7.585, 12.149], [9.836, 5.765, 11.991], [8.75, 4.593, 11.566], [1.814, 5.332, 11.052], [2.022, 5.938, 6.297], [6.277, 7.185, 8.315], [5.893, 10.417, 10.316], [3.202, 4.806, 6.331], [3.911, 0.792, 7.0], [8.727, 9.536, 7.512], [6.714, 2.128, 9.475], [3.847, 7.892, 8.066], [9.561, 1.522, 11.874], [3.892, 2.138, 6.042], [4.679, 3.568, 8.055], [0.535, 7.675, 8.4], [0.061, 2.708, 6.591], [7.214, 4.937, 15.291], [7.195, 4.681, 6.093], [7.486, 8.92, 6.68], [1.434, 8.998, 8.644], [0.747, 5.16, 5.58], [9.376, 1.325, 13.494], [3.81, 9.864, 6.22], [0.109, 7.059, 9.832], [7.579, 4.843, 12.696], [0.96, 10.077, 14.191], [4.117, 2.41, 10.171], [7.202, 4.192, 7.631], [10.064, 4.243, 6.242], [6.319, 9.274, 13.81], [4.736, 6.87, 14.902], [5.148, 2.332, 8.983], [7.341, 6.294, 6.032], [0.371, 0.977, 8.847], [1.086, 3.22, 16.037], [2.875, 10.306, 10.237], [2.702, 7.331, 5.708], [9.688, 4.899, 7.693], [8.979, 2.593, 8.667], [5.714, 4.137, 5.615], [5.191, 5.696, 13.75], [1.043, 2.173, 14.703], [8.295, 4.808, 10.01], [9.943, 1.676, 7.715], [4.118, 8.024, 13.878], [5.21, 1.019, 7.996], [4.175, 10.06, 12.333], [9.987, 0.779, 23.176], [6.347, 7.06, 18.786], [8.402, 6.726, 17.343], [1.238, 3.172, 21.16], [2.99, 4.589, 21.641], [1.238, 1.927, 22.747], [8.244, 7.171, 22.751], [9.984, 5.506, 17.901], [6.49, 4.59, 21.64], [8.214, 2.91, 19.133], [9.041, 7.998, 14.818], [8.24, 8.115, 19.028], [0.964, 1.922, 17.188], [4.736, 3.045, 18.961], [2.639, 3.751, 15.907], [8.249, 8.421, 21.168], [8.211, 1.524, 17.647], [1.24, 5.7, 21.36], [9.991, 9.836, 21.654], [1.241, 8.421, 21.167], [1.333, 2.854, 19.139], [9.928, 4.321, 19.554], [9.994, 8.468, 23.13], [2.989, 8.47, 23.124], [8.239, 1.924, 22.746], [2.987, 3.222, 23.116], [1.061, 9.53, 17.452], [7.42, 8.877, 15.49], [9.988, 3.22, 23.121], [4.738, 0.451, 21.357], [4.904, 9.504, 17.542], [4.946, 1.817, 17.275], [3.482, 6.429, 15.759], [2.935, 9.452, 19.51], [4.717, 8.315, 19.085], [2.881, 5.407, 17.424], [4.741, 5.704, 21.352], [1.168, 4.279, 17.709], [6.487, 3.221, 23.111], [10.325, 4.255, 15.683], [2.987, 9.838, 21.65], [6.398, 0.412, 17.838], [2.994, 6.027, 23.169], [6.552, 4.388, 19.405], [8.241, 0.448, 21.361], [10.073, 1.76, 19.344], [3.028, 1.844, 19.099], [3.026, 4.373, 19.422], [2.989, 0.781, 23.172], [8.193, 9.39, 17.462], [1.237, 0.449, 21.362], [4.736, 3.178, 21.157], [6.489, 9.839, 21.649], [6.402, 1.845, 19.366], [6.491, 6.028, 23.168], [6.563, 9.548, 19.534], [8.245, 3.172, 21.159], [8.242, 5.701, 21.357], [9.934, 0.385, 17.85], [6.71, 5.481, 17.53], [4.738, 1.927, 22.741], [4.742, 7.174, 22.747], [9.99, 6.026, 23.173], [9.991, 4.587, 21.645], [8.292, 4.185, 17.554], [1.241, 7.172, 22.752], [4.832, 4.63, 17.45], [6.492, 8.47, 23.121], [9.921, 9.541, 19.459], [4.74, 8.426, 21.165], [6.487, 0.781, 23.17], [1.292, 8.177, 18.957], [1.738, 9.818, 12.256], [9.446, 3.157, 11.671], [3.995, 0.065, 14.854], [9.164, 5.787, 14.502], [3.01, 4.221, 9.663], [3.597, 6.614, 11.966], [3.05, 0.292, 17.441], [1.049, 6.767, 17.235], [10.031, 7.022, 19.291], [9.668, 0.484, 15.791], [0.661, 8.367, 15.561], [6.82, 0.297, 15.828], [3.16, 7.062, 18.652], [4.249, 2.293, 15.144], [7.942, 2.148, 15.409], [8.23, 0.873, 11.195]]}, "run_times": ["melt and quench of 2 cells with the learned potential PET-MAD, 64 runs (160 atoms): 2,224 to 5,007 s each on 4 vCPUs (AMD EPYC, Intel Xeon).", "r²SCAN relaxation, 128 runs (160 atoms): 94 to 841 s each on 16 vCPUs (AMD EPYC, Intel Xeon).", "HSE06 single point, 4 runs (160 atoms): 440 to 697 s each on 16 vCPUs (AMD EPYC, Intel Xeon)."]}